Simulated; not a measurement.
{"formula": "Cu6AuZn", "space_group": "P-6m2", "property": "orbital make-up of the electronic states", "method": {"name": "r²SCAN, with Löwdin's projections of the states", "program": "our DFT code", "known_error": "In our tests on 61 crystals, our DFT code and VASP agreed within 0.05 eV on a centre and 1 point on a share nine times in ten, but another choice of orbitals often changes a share by 10 to 60% of itself, and typically moves a centre by 0.1 eV, or by 0.3 for an early metal's d and 0.7 for a metal's p."}, "notes": ["Our DFT code projects the states on free atoms' orbitals, made orthogonal by Löwdin's method, and our own script averages over energy, so counts and shares are approximate.", "A shell's centre is the mean energy of the middle 80% of its filled states, over all its element's atoms, and its marks are the means around their 10% and 90% points. Its count includes its share of the bonds, so a formally empty shell has one too.", "In our tests against measurement (in arXiv:1505.05245 and arXiv:2007.11150), r²SCAN put the d states of Zn and Cd 1.6 to 3.2 eV too high.", "Energies are from the Fermi level, and states are counted down to −12 eV, or −17 for Zn 3d. A shell may have gaps between its marks, so its centre is a mean and needn't be a level. Weight in a distant band can pull a mark far out, and the centre too.", "Densities of states are of both spins, and are converged to about 5%, except beside narrow peaks and in dips. Those at the Fermi level are averaged over about 0.1 eV, so beside a steep edge they take in its tail.", "These states are calculated without spin–orbit coupling, which would split Au 5d."], "caution": "Some of these results are doubtful; see the notes after them.", "structure": {"cell": {"a": 5.216, "c": 4.253}, "sites": [["Cu", "3j", 0.501, 0.499, 0], ["Cu", "3k", 0.8271, 0.1729, 0.5], ["Au", "1a", 0, 0, 0], ["Zn", "1d", "1/3", "2/3", 0.5]], "relaxed_in": "r²SCAN", "starting_structure": "a calculated one from the Alexandria database"}, "values": {"filled_shells": {"Cu 3d": {"electrons_per_atom": 9.8, "centre_eV": -2.92, "lower_mark_eV": -4.5, "upper_mark_eV": -1.9}, "Au 5d": {"electrons_per_atom": 9.7, "centre_eV": -5.27, "lower_mark_eV": -6.4, "upper_mark_eV": -2.3}, "Zn 3d": {"electrons_per_atom": 10.0, "centre_eV": -7.58, "lower_mark_eV": -7.7, "upper_mark_eV": -7.0}}, "states_at_the_fermi_level_per_eV_per_atom": 0.29, "mean_states_per_eV_per_atom_in_ranges_from_the_fermi_level": {"−1.5 to 0 eV": 0.35, "−0.3 to 0 eV": 0.31, "0 to 0.3 eV": 0.28, "0 to 1.5 eV": 0.26}, "shares_at_the_fermi_level_percent": {"Cu 3d": 25, "Au 5d": 4, "the rest": 71}, "states_at_the_fermi_level_per_eV_per_atom_of_its_element": {"Cu 3d": 0.096, "Au 5d": 0.091, "Zn 3d": 0.007}}, "ground_state": {"method": "r²SCAN", "program": "our DFT code", "energy_above_hull_meV_per_atom": 21, "magnetic_order": "none"}, "notes_on_the_results": {"notes": ["Within 1.5 eV of the Fermi level the density of states, per eV and atom and averaged over about 0.1 eV, is highest (0.48) at the lower end of that range. Within 1.5 eV of the Fermi level it is lowest (0.22) at +0.60 eV.", "The rest of the states lies in shells that aren't named, such as most elements' outer s, or in no orbital, as between the atoms. At the Fermi level it is so large that the named shells are a poor description. Most metals' empty p shells aren't projected on, so their neighbours' counts and shares take in part of that weight."]}, "run_times": {"this_property": ["Our DFT code, r²SCAN single point with density of states (8 atoms, 8×8×8 k-mesh, 3,600-point k-mesh for the density of states): 80 s on 4 vCPUs (AMD EPYC)."]}}